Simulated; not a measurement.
{"formula": "BaInGa", "space_group": "P-6m2", "property": "relaxed structure and formation energy", "method": {"name": "r²SCAN", "program": "dft", "known_error": "On alloys and other crystals with few anions or none in our tests, it missed measured formation enthalpies by 0.05 eV per atom and volumes by 1.5% on average. Its competing phases and elements may have used any of our builds. Put on one zero, their energies agreed within 0.13 meV per atom in nine of ten, but about one magnetic run in fifty ended in another state."}, "notes": ["A learned potential took the relaxation's first steps, and DFT finished it. No distortion of lower symmetry was looked for, except any that an order of spins or orbitals brings, so the crystal may be unstable against one.", "The hull is built from a list of measured and predicted phases of these elements, in the same method. Most of those were relaxed by a learned potential and then loosely by DFT, which in a few left the potential's cell as it was.", "The states at the Fermi level are averaged over about 0.1 eV.", "The formation energy is relative to bcc Ba, tetragonal In and α-Ga."], "values": {"formation_energy_eV_per_atom": -0.569, "energy_above_hull_meV_per_atom": 47, "cohesive_energy_eV_per_atom": 2.99, "band_gap_eV": 0.0, "states_at_fermi_level_per_eV_per_atom": 0.52, "unenhanced_sommerfeld_coefficient_mJ_per_K2_per_mol_of_atoms": 1.24, "density_g_per_cm3": 5.45, "volume_Å3_per_atom": 32.67, "magnetic_order": "none", "dimensions_of_bonding": 3, "is_polar": false, "nearest_neighbours_Å": {"In–Ga": 2.69, "Ba–In": 3.75}, "neighbours": {"Ba": "6 In at 3.75 Å and 6 Ga at 3.75 Å", "In": "3 Ga at 2.69 Å and 6 Ba at 3.75 Å", "Ga": "3 In at 2.69 Å and 6 Ba at 3.75 Å"}, "lowest_mixture_of_other_formulas": [{"formula": "BaGa2", "space_group": "P6/mmm", "share_of_atoms": 0.5, "formation_energy_eV_per_atom": -0.577, "structure_is_from": "the Materials Project"}, {"formula": "BaIn2", "space_group": "Imma", "share_of_atoms": 0.5, "formation_energy_eV_per_atom": -0.655, "structure_is_from": "the Materials Project"}], "energy_above_that_mixture_meV_per_atom": 47}, "structure": {"cell": {"a": 4.661, "c": 5.209}, "sites": [["Ba", "1a", 0, 0, 0], ["In", "1d", "1/3", "2/3", 0.5], ["Ga", "1f", "2/3", "1/3", 0.5]], "relaxed_in": "r²SCAN", "before_relaxation": {"source": "a calculated one from the Alexandria database", "space_group": "P-6m2", "cell": {"a": 4.696, "c": 5.235}, "sites": [["Ba", "1a", 0, 0, 0], ["In", "1d", "1/3", "2/3", 0.5], ["Ga", "1f", "2/3", "1/3", 0.5]]}}, "notes_on_the_results": {"notes": ["Another structure of this formula, one from the Materials Project in space group C2/m, lies 13 meV per atom below the crystal. That structure has a formation energy of −0.582 eV per atom and 29.1 Å³ per atom, and is listed with 6 atoms in its primitive cell. On its own mesh of k-points, that structure's gap is zero in r²SCAN.", "No lower state came from starting with parallel or opposed spins. The first, coarse run had moments, which died in the relaxation."]}, "run_times": {"relaxation_and_ground_state": ["The learned potential PET-MAD, first guess at the structure, which DFT may not use (3 atoms): 10 s on 4 vCPUs (AMD EPYC).", "r²SCAN single point, 8 runs: from 7 s (3 atoms, 448 k-points, light settings) to 35 s (6 atoms, 224 k-points, spin-polarised, light settings) on 4 vCPUs (Intel Xeon), summing to 2.7 min.", "r²SCAN relaxation, 2 runs (3 atoms, 8×8×8 k-mesh, spin-polarised, 4 steps): 31 to 35 s each on 4 vCPUs (Intel Xeon).", "r²SCAN relaxation (3 atoms, 2,548 k-points, 5 steps): 15 s on 16 vCPUs (Intel Xeon).", "r²SCAN single point with band energies (3 atoms, 648 k-points, bands at 186 k-points): 18 s on 4 vCPUs (Intel Xeon).", "Together these used 21 vCPU-minutes."]}}